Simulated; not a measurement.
{"formula": "HfZrZn17", "space_group": "R3m", "property": "optical response and colour of a metal", "method": {"name": "r²SCAN", "program": "dft", "known_error": "In our tests on 21 metals, its reflectance near 633 nm missed the measured one by 4 percentage points in the median, but by 19 to 28 in copper, TiN and AuAl₂, and in an earlier test by 38 in VN."}, "notes": ["The spectrum is that of independent particles, without local fields or spin–orbit coupling. The free electrons' damping isn't calculated, but taken as 0.1 eV. The transitions between bands are smeared by 0.1 eV, and their lifetimes, which would smooth peaks and dips, are left out.", "A reflectance is a flat surface's at normal incidence, and the colour is that of its mirror reflection in daylight. They and ε are means over polarisations. The film is free-standing and has that mean ε, and the sunlight is AM1.5G. The sphere is far smaller than the wavelength, and a value for a range is a mean over photon energy.", "The lowest plasmon is taken as the first energy at which ε₁ rises through zero with an ε₂ under 2, or under 5 if that zero is sharp. The strongest peak of energy loss can lie far higher. Over 8 eV ε₁ often grazes zero, so the plasmon can be many eV wide, and another zero could have counted. Its energy hasn't been tested against measurement."], "values": {"unscreened_plasma_energy_of_free_electrons_eV": 3.93, "least_unscreened_plasma_energy_over_polarisations_eV": 3.71, "polarisation_of_plasmon_and_onset": "along c", "lowest_plasmon_eV": 13.26, "interband_onset_eV": null, "reflectance_percent": {"450 nm": 56, "550 nm": 56, "633 nm": 57, "650 nm": 56}, "permittivity_at_633_nm": {"ε1": 7.7, "ε2": 30}, "interband_ε2": {"0.5 eV": 60, "0.75 eV": 49, "1 eV": 37, "1.25 eV": 28, "1.5 eV": 27, "2 eV": 30, "3 eV": 29, "5 eV": 6.6}, "colour_CIELAB": {"L*": 80, "a*": 1, "b*": 0, "C*": 1}, "sunlight_absorbed_by_an_opaque_piece_percent": 41, "daylight_through_a_10_nm_film_percent": 15, "width_of_hyperbolic_range_eV": 0.0, "absorption_of_a_small_sphere_in_water_um2_per_um3": {"400 to 700 nm": 8.9, "700 to 1350 nm": 4.4}, "mean_interband_ε2_from_800_to_2500_nm": 39}, "structure": {"cell": {"a": 8.693, "c": 12.743}, "sites": [["Hf", "3a", 0, 0, -0.0001], ["Zr", "3a", 0, 0, 0.3319], ["Zn", "3a", 0, 0, 0.566], ["Zn", "3a", 0, 0, 0.7679], ["Zn", "9b", 0.1598, 0.8402, 0.1508], ["Zn", "9b", 0.1658, 0.8342, 0.4988], ["Zn", "9b", 0.1718, 0.8282, 0.8485], ["Zn", "18c", 0.0009, 0.3034, 0.666]], "relaxed_in": "r²SCAN", "starting_structure": "a calculated one from the Alexandria database"}, "ground_state": {"method": "r²SCAN", "program": "dft", "energy_above_hull_meV_per_atom": 11, "magnetic_order": "none"}, "notes_on_the_results": {"notes": ["The free electrons' plasma energy is 3.93 eV (3.7 across c and 4.3 along c). The plasmon is given for light polarised along c, where the crystal conducts best. That polarisation's ε₁ first rises through zero at 1.15 eV, but with an ε₂ of 27 that is too damped to count as a plasmon. The lowest zero that is sharp, or has little loss, is the plasmon at 13.26 eV.", "For light polarised along c, the ε₂ of the transitions between bands is already over 1 at 0.3 eV, the lowest energy that is looked at, so no onset is given. A clear window, in which it stays under 1 just above the plasmon, is looked for only where the plasmon lies under 5 eV.", "The absorption of a small sphere of it in water has no strong, clear peak between 0.5 and 5 eV, but rises to 42 μm² per μm³ by 5 eV. The sphere's plasmon needs ε₁ near −3.5 and a small ε₂."]}, "run_times": {"this_property": ["r²SCAN single point with independent-particle optics (19 atoms, 200 k-points, 217 bands, k·p interpolation between the k-points): 4.5 min on 4 vCPUs (AMD EPYC)."]}}